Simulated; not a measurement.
{"formula": "InMo4O6", "space_group": "P4/mbm", "property": "magnetic ground state among collinear orders", "method": {"name": "r²SCAN", "program": "dft", "known_error": "On oxides and halides that come out as metals without a U in our tests, it told rightly whether a magnet has a net moment or is an antiferromagnet in 25 of 44, and gave moments to 32 of 38 that have no magnetic order. Its competing phases and elements may have used any of our builds. Put on one zero, their energies agreed within 0.13 meV per atom in nine of ten, but about one magnetic run in fifty ended in another state."}, "caution": "Some of these results are doubtful; see the notes after them.", "values": {"magnetic_order": "none", "kind_of_order_is_decided_in_this_method": true, "net_moment_μB_per_formula_unit": 0.0}, "structure": {"cell": {"a": 9.704, "c": 2.853}, "sites": [["In", "2a", 0, 0, 0], ["Mo", "4g", 0.1009, 0.6009, 0], ["Mo", "4h", 0.3592, 0.8592, 0.5], ["O", "4h", 0.2068, 0.7068, 0.5], ["O", "8i", 0.0454, 0.2436, 0]], "relaxed_in": "r²SCAN", "starting_structure": "a calculated one from the Open Quantum Materials Database"}, "ground_state": {"method": "r²SCAN", "program": "dft", "energy_above_hull_meV_per_atom": 0}, "notes_on_the_results": {"notes": ["In r²SCAN+U the crystal comes out antiferromagnetic instead.", "No lower state came from starting with parallel or opposed spins."]}}